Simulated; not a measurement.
{"film": "porous organosilicate glass (SiCOH) with two methyl groups to three Si", "guest": "Na", "charge": "0", "method": "Plane-wave PAW DFT in our DFT code, at Γ, in fixed periodic cells with one added atom of the guest. Many starts were proposed by a learned potential, and r²SCAN found every structure here, with a cutoff of 330 eV, coarse grids and a held total spin. Energies are single points at those structures, with a free spin and the program's search for lower electronic states, in r²SCAN, r²SCAN+rVV10 and PBEsol at 570 eV, and in HSE06 and DD-PBE0 at 510 eV. (The cutoffs are smooth, and the program's warnings quote their upper ends, 10% higher.) Another method may prefer another site, spin or path than r²SCAN's. DD-PBE0 is PBE0 with 1/ε∞ of exact exchange, here 0.54. A full shell with a wide gap was tested for a magnetic state only in r²SCAN. There is no spin–orbit coupling, and no thermal or zero-point term. A cell's highest filled and lowest empty Kohn–Sham levels are given where they lie at the guest, shifted for its images, which can put them outside the gap.", "cells": "The film is modelled by 5 periodic cells, with no surface, which were chosen from 12 for a low energy and a wide gap. Each was built from chosen groups, with no dangling bond, by Wooten, Winer and Weaire's bond switching on our own rough springs, at a chosen 1.12 g/cm³ and around a pore about 1 nm wide, so its chemistry is assumed, and a deposited film has more defects. The learned potential PET-MAD-S 1.6 then relaxed each, with or without a brief anneal, and kept whichever of 50 or more local disturbances lowered it, and r²SCAN+rVV10 relaxed it to zero stress. This record uses 3 of them.", "check_against_measurements": "This film and charge haven't been checked. In the method's main check, which it missed, singly charged ions' barriers in SiO₂ and As₂Se₃ were about a quarter too low. Six looser comparisons were from 56% too low to 31% too high, and four disputed or doubtful measurements were missed by factors of 2 to 9.", "known_errors": "Cells' barriers scatter by a median 21% of their mean. A missed chain leaves a barrier too high, and a missed site too low. Searched twice as hard from another seed, 11 barriers under 2.8 eV moved by a mean of 7% (37% at worst). Higher ones are usually too high: 11 moved by a mean of 12% (39% at worst), mostly downwards. The RPA, at r²SCAN's structures, differed from 113 full shells' barriers by a mean of 4%, and VASP's r²SCAN from 14 barriers by 1%. In cells four times as large, 9 barriers at charge +1 moved by a mean of 1.4%, and 3 other saddles weren't found again. Real films have rarer and deeper traps, and other defects, than a few small cells do.", "film_alone": {"atoms_in_a_cell": {"Si": 27, "C": 18, "O": 45, "H": 54}, "density_g_per_cm3": 1.29, "r²SCAN_permittivity_at_Γ_as_a_median_of_three_cells": {"static": 2.59, "optical": 1.85}, "gap_at_Γ_eV": {"r²SCAN": 6.39, "r²SCAN+rVV10": 6.26, "PBEsol": 5.65, "HSE06": 7.02, "DD-PBE0": 10.24}}, "definitions": "A cell's barrier is the highest top on the lowest chain of hops found that takes the guest from its lowest site to a site at least 10 Å away, and counts from the lowest site. The search, in r²SCAN, pulled the guest from the low sites in many directions, ran elastic bands between some of them, converged the saddles that mattered, and relaxed to both sides of each. The other methods were run only at the first site and r²SCAN's one or two highest tops, so they can miss their own highest. It's that atom's own barrier, with no field and no other defect. The charge is the whole cell's, and the barrier has no correction for its images. The film's strain energy is that of its atoms as they stand, with the guest taken away, over the untouched film. Its lasting change compares the last site with the first, each emptied and relaxed. Two of the film's atoms count as bonded up to 0.33 Å over their covalent radii's sum, unless both are Si, Ge, B or P and they share two or more N, O or C neighbours. A bond is listed as broken or made only if their distance also changes by over 0.5 Å, and a metal's contacts with metals, Si or Ge aren't listed.", "this_charge's_mean_energy_over_the_stablest_at_mid-gap_eV": {"r²SCAN": 2.02, "HSE06": 2.37}, "mean_barrier_eV": {"r²SCAN": 0.24, "r²SCAN+rVV10": 0.26, "PBEsol": 0.23, "HSE06": 0.21, "DD-PBE0": 0.21}, "methods_spread_percent_of_r²SCAN's": 21, "methods_agree_on_the_cells'_order": true, "rates": {"about": "log₁₀ of the rate a second of such a move, from each method's mean barrier, with an assumed prefactor of 10¹³ a second, no field, and the film and the charge unchanged. An error of 0.2 eV is 1.5 powers of ten at 400 °C.", "100 °C": {"r²SCAN": 9.8, "r²SCAN+rVV10": 9.5, "PBEsol": 9.9, "HSE06": 10.2, "DD-PBE0": 10.2, "r²SCAN's_slowest_and_fastest_cells": [9.2, 10.1]}, "400 °C": {"r²SCAN": 11.2, "r²SCAN+rVV10": 11.1, "PBEsol": 11.3, "HSE06": 11.4, "DD-PBE0": 11.4, "r²SCAN's_slowest_and_fastest_cells": [10.9, 11.4]}}, "by_cell": {"cell 1": {"search": "180 pulls and 10 bands met 54 sites and 21 converged saddles, in 6,868 force calls, of which the last 3,540 gained little or nothing.", "barrier_eV": {"r²SCAN": 0.22, "r²SCAN+rVV10": 0.24, "PBEsol": 0.21, "HSE06": 0.16, "DD-PBE0": 0.14}, "r²SCAN": {"lowest_site": {"film's_bonds_changed": "none", "neighbours_Å": "O 2.48, O 2.52", "guest's_Bader_charge_e": 0.31, "cell's_moment_μB": 1.0, "guest's_Hirshfeld_moment_μB": 0.52, "film's_strain_energy_eV": 0.1, "atoms_within_3.6_Å_of_the_guest_xyz": "O -0.47 -1.03 2.21; O 1.83 -1.28 1.17; H 0.79 2.35 1.76; Si 0.94 -1.83 2.44; H 2.08 1.10 -2.53; H -3.27 -0.86 0.93"}, "highest_top": {"distance_from_the_lowest_site_Å": 8.9, "film's_bonds_changed_since_then": "none", "neighbours_Å": "none (the nearest is H at 3.06)", "guest's_Bader_charge_e": 0.24, "cell's_moment_μB": 1.0, "guest's_Hirshfeld_moment_μB": 0.62, "highest_filled_level": {"over_the_film's_valence_edge_eV": 4.6, "share_on_the_guest": 0.53}, "film's_strain_energy_eV": 0.04, "atoms_within_3.6_Å_of_the_guest_xyz": "H 2.61 1.59 -0.01; H -1.05 0.42 -3.09; O 0.54 2.88 -1.96; H -2.32 1.02 2.50; H 2.39 -1.71 -2.08"}, "hops": [{"top_eV": 0.2, "neighbours_at_the_top_Å": "none (the nearest is H at 2.79)", "next_site_eV": 0.12, "neighbours_there_Å": "O 2.56, O 2.69", "guest_moves_Å": 4.2, "film's_largest_move_Å": 1.6, "lesser_sites_passed": 2}, {"top_eV": 0.2, "neighbours_at_the_top_Å": "O 2.69", "next_site_eV": 0.11, "neighbours_there_Å": "O 2.49", "guest_moves_Å": 3.9, "film's_largest_move_Å": 0.6}, {"top_eV": 0.22, "neighbours_at_the_top_Å": "none (the nearest is H at 3.06)", "next_site_eV": 0.16, "neighbours_there_Å": "O 2.46", "guest_moves_Å": 3.3, "film's_largest_move_Å": 0.5}], "film's_bonds_changed_at_the_end": "none", "lasting_change_in_the_film_eV": 0.0}}, "cell 2": {"search": "156 pulls and 6 bands met 26 sites and 8 converged saddles, in 4,981 force calls, of which the last 3,615 gained little or nothing.", "barrier_eV": {"r²SCAN": 0.28, "r²SCAN+rVV10": 0.29, "PBEsol": 0.25, "HSE06": 0.28, "DD-PBE0": 0.29}, "r²SCAN": {"lowest_site": {"film's_bonds_changed": "none", "neighbours_Å": "O 2.53, O 2.62", "guest's_Bader_charge_e": 0.24, "cell's_moment_μB": 1.0, "guest's_Hirshfeld_moment_μB": 0.61, "highest_filled_level": {"over_the_film's_valence_edge_eV": 5.2, "share_on_the_guest": 0.52}, "film's_strain_energy_eV": 0.08, "atoms_within_3.6_Å_of_the_guest_xyz": "O -1.41 0.67 -1.99; O 0.35 -1.11 -2.35; Si -0.81 -0.29 -3.16; O 0.27 -3.34 -1.05; Si -1.99 2.20 -1.99"}, "highest_top": {"distance_from_the_lowest_site_Å": 7.7, "film's_bonds_changed_since_then": "none", "neighbours_Å": "none (the nearest is H at 2.94)", "guest's_Bader_charge_e": 0.26, "cell's_moment_μB": 1.0, "guest's_Hirshfeld_moment_μB": 0.6, "highest_filled_level": {"over_the_film's_valence_edge_eV": 4.47, "share_on_the_guest": 0.5}, "film's_strain_energy_eV": 0.02, "atoms_within_3.6_Å_of_the_guest_xyz": "H -2.92 0.17 0.27; H 1.44 -2.67 -0.68; H 2.47 2.01 0.58; H -2.54 1.50 1.37; H 1.27 2.56 1.76; H 3.23 -0.92 0.27; C -3.32 0.81 1.07"}, "hops": [{"top_eV": 0.28, "neighbours_at_the_top_Å": "none (the nearest is H at 2.94)", "next_site_eV": 0.08, "neighbours_there_Å": "O 2.53, O 2.54", "guest_moves_Å": 9.9, "film's_largest_move_Å": 0.3, "lesser_sites_passed": 1}, {"top_eV": 0.11, "top_is": "a site with next to no barrier beside it", "neighbours_at_the_top_Å": "O 2.59, O 2.76, O 2.78", "next_site_eV": 0.11, "neighbours_there_Å": "O 2.59, O 2.76, O 2.78", "guest_moves_Å": 1.8, "film's_largest_move_Å": 0.2}], "film's_bonds_changed_at_the_end": "none", "lasting_change_in_the_film_eV": 0.0}}, "cell 3": {"search": "131 pulls and 3 bands met 32 sites and 8 converged saddles, in 4,486 force calls, of which the last 3,591 gained little or nothing.", "barrier_eV": {"r²SCAN": 0.22, "r²SCAN+rVV10": 0.24, "PBEsol": 0.22, "HSE06": 0.19, "DD-PBE0": 0.18}, "r²SCAN": {"lowest_site": {"film's_bonds_changed": "none", "neighbours_Å": "O 2.51, O 2.67", "guest's_Bader_charge_e": 0.21, "cell's_moment_μB": 1.0, "guest's_Hirshfeld_moment_μB": 0.66, "highest_filled_level": {"over_the_film's_valence_edge_eV": 5.18, "share_on_the_guest": 0.57}, "film's_strain_energy_eV": 0.06, "atoms_within_3.6_Å_of_the_guest_xyz": "O -1.35 -2.10 -0.24; O -1.75 -0.28 -1.99; Si -2.20 -1.79 -1.58; O -0.56 -2.61 2.17"}, "highest_top": {"distance_from_the_lowest_site_Å": 6.6, "film's_bonds_changed_since_then": "none", "neighbours_Å": "none (the nearest is H at 3.17)", "guest's_Bader_charge_e": 0.18, "cell's_moment_μB": 1.0, "guest's_Hirshfeld_moment_μB": 0.69, "highest_filled_level": {"over_the_film's_valence_edge_eV": 4.48, "share_on_the_guest": 0.6}, "film's_strain_energy_eV": 0.01, "atoms_within_3.6_Å_of_the_guest_xyz": "H -0.59 2.81 -1.35; H 0.74 2.18 -2.35; H 0.37 -2.35 2.52; H -0.65 -1.14 3.30"}, "hops": [{"top_eV": 0.22, "neighbours_at_the_top_Å": "none (the nearest is H at 3.17)", "next_site_eV": 0.08, "neighbours_there_Å": "O 2.52", "guest_moves_Å": 10.6, "film's_largest_move_Å": 0.1, "lesser_sites_passed": 5}], "film's_bonds_changed_at_the_end": "none", "lasting_change_in_the_film_eV": 0.0}}}, "run_times": ["further relaxations at one charge, in r²SCAN at the searches' cutoff, in our DFT code, 3 runs (145 atoms): 74 to 87 s each on one H200.", "a stretch of the search for hops, in r²SCAN at the searches' cutoff, in our DFT code, 3 runs (145 atoms): 892 to 1,287 s each on one H200.", "single points in r²SCAN, with the search for lower states, in our DFT code, 6 runs (144 to 145 atoms): 179 to 725 s each on 8 vCPUs (AMD EPYC, Intel Xeon).", "single points in r²SCAN, then r²SCAN+rVV10, then PBEsol, with the search for lower states, in our DFT code, 8 runs (145 atoms): 177 to 477 s each on 8 vCPUs (AMD EPYC, Intel Xeon).", "single points in HSE06, then DD-PBE0, with the search for lower states, in our DFT code, 8 runs (145 atoms): 25 to 32 s each on one H200.", "relaxations of the film with the guest taken out, in r²SCAN at the searches' cutoff, in our DFT code, 3 runs (144 atoms): 111 to 238 s each on 4 vCPUs (Intel Xeon)."]}